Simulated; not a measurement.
{"formula": "Sn4BiSbTe2", "space_group": "P2/m", "property": "electric field gradients and quadrupole couplings", "method": {"name": "r²SCAN+rVV10", "program": "dft", "known_error": "In our tests on 74 crystals, 83 quadrupole couplings of various elements lay typically 10% from the measured ones, and within 25% four times in five, though small ones can be far off."}, "notes": ["The gradients are for atoms at rest. Vzz is the tensor's principal value of largest size. A coupling is the size of eQVzz/h, for the isotope's tabulated quadrupole moment Q (Stone, IAEA, INDC(NDS)-0833, 2021, and for Bi arXiv:2503.19488). A site's number counts its element's sites in the structure's order. The gradients are calculated with harder PAW data than usual, which can change the gradients at elements other than Bi by about a tenth.", "Spin–orbit coupling is left out, which can move the gradients at and beside Sn, Bi, Sb and Te. In our tests it moved some heavy elements' by next to nothing, and Bi's in Bi₂Se₃ by over half."], "caution": "Some of these results are doubtful; see the notes after them.", "values": {"sites": {"Sn1": {"Vzz_1e21_V_per_m2": 1.77, "asymmetry": 0.04}, "Sn2": {"Vzz_1e21_V_per_m2": 2.39, "asymmetry": 0.34}, "Bi": {"Vzz_1e21_V_per_m2": 6.25, "asymmetry": 0.34, "Vzz_axis": "at 46° to its shortest bond (to Sn)", "isotope": "209Bi", "quadrupole_coupling_size_MHz": 63.7, "highest_NQR_line_MHz": 10.5}, "Sb": {"Vzz_1e21_V_per_m2": 3.13, "asymmetry": 0.46, "isotope": "121Sb", "quadrupole_coupling_size_MHz": 41.1, "highest_NQR_line_MHz": 11.9}, "Te1": {"Vzz_1e21_V_per_m2": 4.35, "asymmetry": 0.67}, "Te2": {"Vzz_1e21_V_per_m2": -3.22, "asymmetry": 0.94}}}, "structure": {"cell": {"a": 7.658, "b": 4.343, "c": 7.719, "beta": 109.2}, "sites": [["Sn", "2m", 0.2566, 0, 0.7606], ["Sn", "2n", 0.253, 0.5, 0.242], ["Bi", "1a", 0, 0, 0], ["Sb", "1e", 0.5, 0.5, 0], ["Te", "1f", 0, 0.5, 0.5], ["Te", "1g", 0.5, 0, 0.5]], "relaxed_in": "r²SCAN+rVV10", "starting_structure": "a calculated one from the Alexandria database"}, "ground_state": {"method": "r²SCAN+rVV10", "program": "dft", "energy_above_hull_meV_per_atom": 63, "magnetic_order": "none"}, "notes_on_the_results": {"notes": ["At Bi, a coarser mesh of k-points changes the gradient by 24%.", "By Löwdin's projections, Bi's p orbital along the axis of Vzz holds 1.08 electrons, and the two across it 1.11 each on average. These counts move charge from anions to cations, so they compare only between sites with like neighbours, and to about 0.03 electron. In our tests an imbalance of under 0.2 electron followed the gradient poorly.", "At Sn1, Sn2, Sb, Te1 and Te2, a coarser mesh of k-points may change the gradient by up to a quarter, or by 0.04 × 10²¹ V/m² where it is small.", "Where the asymmetry is near 1, Vzz's sign and axis say little."]}, "run_times": {"this_property": ["r²SCAN+rVV10 single point with electric field gradients, 2 runs (8 atoms, 800 eV cutoff): 65 s (784 k-points) and 1.7 min (1,620 k-points) on 16 vCPUs (AMD EPYC).", "r²SCAN+rVV10 single point (8 atoms, 384 k-points): 17 s on 16 vCPUs (AMD EPYC).", "Together these used 50 vCPU-minutes."]}}